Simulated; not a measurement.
{"formula": "BaAmVO4", "space_group": "I4mm", "property": "magnetic ground state among collinear orders", "method": {"name": "r²SCAN+U (U = 1 eV on V)", "program": "dft", "known_error": "On oxides and halides with a U in our tests, it told rightly whether a magnet has a net moment or is an antiferromagnet in 158 of 184, missed measured ordered moments by 0.3 μB on average, and gave an order to 10 of 11 that really have none."}, "notes": ["The moments are spins alone, and a site's is that within a sphere whose radius is about 0.4 of its atom's shortest bond.", "A label such as O1 counts that element's sites, in the structure's order.", "The values with spin–orbit coupling rest on a further run, with no atom moved and the spins started along c. All the others leave it out.", "The polarisation is averaged over about 0.1 eV.", "Nearly all the compounds of Am from which the hull is built are copies of like elements' compounds, so a missing competing phase is likelier than usual.", "A partly filled 5f shell has several states in r²SCAN, and a calculation can end in one that is up to 0.1 eV per atom above the lowest, with another gap and another ranking of the magnetic orders. In our tests against measurement, r²SCAN bound trivalent americium too weakly, by about 0.8 eV for each Am atom, and tetravalent by 0.4. So it can make americium divalent where it really isn't.", "The moments on americium are the spins alone, without the orbital moment. In trivalent americium, the usual kind, the orbital moment cancels the spin, so americium may really have no moment."], "caution": "Some of these results are doubtful; see the notes after them.", "structure": {"cell": {"a": 3.878, "c": 12.932}, "sites": [["Ba", "2a", 0, 0, 0], ["Am", "2a", 0, 0, 0.2901], ["V", "2a", 0, 0, 0.6495], ["O", "2a", 0, 0, 0.4775], ["O", "2a", 0, 0, 0.8042], ["O", "4b", 0, 0.5, 0.1571]], "relaxed_in": "r²SCAN+U (U = 1 eV on V)", "starting_structure": "a guess, made by putting other elements into another crystal's structure, with its cell estimated from like compounds, by learned potentials and a fit to DFT's volumes"}, "values": {"magnetic_order": "ferromagnetic", "kind_of_order_is_decided_in_this_method": false, "net_moment_μB_per_formula_unit": 8.0, "magnetisation_T": 0.96, "site_moments_μB": {"Am": 5.77, "V": 1.31, "O1": -0.03, "O2": -0.04, "O3": -0.07}, "spin_polarisation_at_fermi_level_percent": 100, "whole_band_gap_of_the_insulating_spin_eV": 3.19, "with_spin_orbit": {"sizes_of_spin_moments_μB": {"Am": 5.55, "V": 1.33}, "net_spin_moment_μB_per_formula_unit": 7.84}, "without_it_on_the_same_k_points": {"sizes_of_spin_moments_μB": {"Am": 5.77, "V": 1.3}, "net_spin_moment_μB_per_formula_unit": 8.0}, "list_of_orders": [{"order": "parallel spins", "energy_meV_per_magnetic_atom": 0}, {"order": "spins opposed in none of the Am–V pairs at 3.29 Å, none of the V–V pairs at 3.88 Å, all of the Am–V pairs at 4.65 Å and none of the Am–Am pairs at 5.48 Å", "energy_meV_per_magnetic_atom": 7.1}, {"order": "spins opposed in half of the Am–V pairs at 3.29 Å, half of the V–V pairs at 3.88 Å, none of the Am–V pairs at 4.65 Å and all of the Am–Am pairs at 5.48 Å", "energy_meV_per_magnetic_atom": 16.3}, {"order": "Am opposed to V (spins opposed in all of the Am–V pairs at 3.29 Å, none of the V–V pairs at 3.88 Å, all of the Am–V pairs at 4.65 Å and none of the Am–Am pairs at 5.48 Å)", "energy_meV_per_magnetic_atom": 49}]}, "ground_state": {"method": "r²SCAN+U", "program": "dft", "energy_above_hull_meV_per_atom": 55}, "notes_on_the_results": {"notes": ["By their coarse meshes of k-points, the list's energies can be several meV off.", "The lowest calculated mixture of competing phases rests on the fitted energy of V, with which that metal's compounds are usually off by 0.1 eV for each of its atoms, and seldom by over 0.3. Alloys and other metal-rich compounds of V are left out in r²SCAN+U, and one of them might lower the mixture.", "The magnetic order is undecided, since the lowest states are too close to rank with confidence. One of them has opposed spins and no net moment, and the values are for another. The pairs that O bridges at over 140° are V–O–V at 3.88 Å (174°); Am–O–V at 4.65 Å (180°); and Am–O–Am at 5.48 Å (172°).", "This is the lowest state found from 16 collinear starts. The list's distances and energies, per Am or V atom, are from rougher runs with fewer k-points, on the structure relaxed from parallel spins. With the two compared states relaxed and with the full k-points, the best other state (spins opposed in half of the Am–V pairs at 3.29 Å, half of V–V at 3.88 Å, none of Am–V at 4.65 Å and all of Am–Am at 5.48 Å) lies 2.7 meV per Am or V atom higher. The list leaves out further states, from +18.4 up.", "The best other state, which lay at +16.3 meV per Am or V atom in the rougher runs, has relaxed into a structure that differs from the ground state's by a strain of up to 1.9% and shifts of up to 0.06 Å. A start with parallel spins that is relaxed from there reaches no clearly lower form.", "The V ions lie on a symmetry axis and, by a rough count from the net moment, may have their d level partly filled. Uniform strains that split it led to no clearly lower state, but no run started from a Jahn–Teller distortion that alternates from ion to ion. So r²SCAN+U could have missed a gap that needs such a distortion, or an order of the orbitals or charges.", "The electrons with a U may settle in several states, and this is the lowest that a search found in this cell.", "It is a half-metal, with its gap in the minority spin. r²SCAN puts the filled 5f levels of americium too high and the empty ones too low, which can close a gap, and then makes its magnetic order and spin polarisation unreliable.", "The crystal comes out as a metal with its U, which suits insulators: a U favours moments, and an order of charges or orbitals that would open a gap can be missed."]}}